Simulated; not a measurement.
{"formula": "MgIn3Sn2", "space_group": "Cmmm", "property": "Mössbauer parameters", "of": {"nucleus": "119Sn"}, "method": {"name": "r²SCAN", "program": "dft", "known_error": "In our tests its isomer shifts missed 27 measured ones by 0.12 mm/s on average, and its splittings were typically a quarter off, and too large for tin(II)."}, "notes": ["The parameters are for atoms at rest. Velocities are for the γ ray of 23.87 keV. The splitting has the sign of eQVzz, for the excited level's tabulated quadrupole moment Q of −132 mb (Stone, IAEA, INDC(NDS)-0833, 2021).", "The isomer shift is against CaSnO₃ or SnO₂, from the density at the nucleus by a straight line that is fitted to the measured shifts of 27 sites. How well it ranks similar crystals hasn't been tested.", "Spin–orbit coupling is left out, which can move the gradients at and beside In and Sn. In our tests it moved some heavy elements' by next to nothing, and Bi's in Bi₂Se₃ by over half.", "The remaining notes are on the crystal's structure and ground state.", "r²SCAN puts grey tin, the reference for Sn, about 0.1 eV per atom too far below white tin, the metal (against the real difference in Mehl et al., arXiv:2010.07168). So a metal's formation energy can be about 0.1 eV too high for each Sn atom, as our fit to measured intermetallics also finds, with a wide scatter. That changes its energy above the hull only where elemental Sn is a competing phase."], "caution": "The crystal's structure or ground state is in some doubt; see the notes after the results.", "values": {"sites": {"Sn": {"isomer_shift_mm_per_s": 2.78, "quadrupole_splitting_mm_per_s": 0.36, "Vzz_1e21_V_per_m2": -4.34, "asymmetry": 0.3, "Vzz_axis": "along c"}}}, "structure": {"cell": {"a": 4.543, "b": 14.855, "c": 4.537}, "sites": [["Mg", "2a", 0, 0, 0], ["In", "2c", 0.5, 0, 0.5], ["In", "4i", 0, 0.3388, 0], ["Sn", "4j", 0, 0.1588, 0.5]], "relaxed_in": "r²SCAN", "starting_structure": "a calculated one from the Alexandria database"}, "ground_state": {"method": "r²SCAN", "program": "dft", "energy_above_hull_meV_per_atom": 97, "magnetic_order": "none"}, "notes_on_the_results": {"notes": ["At Sn, a coarser mesh of k-points changes the quadrupole splitting by 0.03 mm/s.", "By Löwdin's projections, Sn's valence shell holds 1.59 s and 2.46 p electrons, of which the p orbital along the axis of Vzz holds 0.88 electrons, and the two across it 0.79 each on average. These counts move charge from anions to cations, so they compare only between sites with like neighbours, and to about 0.03 electron. In our tests an imbalance of under 0.2 electron followed the gradient poorly. In a few test crystals an s electron was worth about +3.6 mm/s of shift, and a p electron −0.4.", "The remaining notes are on the crystal's structure and ground state.", "The crystal's relaxation moved far from the starting structure."]}, "run_times": {"this_property": ["r²SCAN single point with electric field gradients (6 atoms, 2,496 k-points): 13 s on 16 vCPUs (AMD EPYC).", "r²SCAN single point with electric field gradients (6 atoms, 1,200 k-points): 25 s on 4 vCPUs (AMD EPYC).", "r²SCAN single point (6 atoms, 576 k-points): 23 s on 4 vCPUs (AMD EPYC).", "Together these used 6.7 vCPU-minutes."]}}